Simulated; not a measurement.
{"formula": "HgIn2Te4", "space_group": "I-4", "property": "infrared spectrum", "method": {"name": "r²SCAN+rVV10, from the harmonic vibrations at Γ and the Born charges, with the response to a field in r²SCAN", "program": "dft", "known_error": "In our tests of r²SCAN on 200 measured infrared and Raman lines of 41 crystals, half of the frequencies were within 1.6% and nine in ten within 7%, soft ones worst, but no intensity was compared with a measurement."}, "notes": ["By symmetry, the optical modes are 3A, seen in Raman spectra alone; and 5B + 5E, seen in both Raman and infrared spectra.", "Only a few kinds of bond are examined in naming a mode's motion, so it may also stretch others.", "The lines are at their harmonic, transverse frequencies. Stability away from Γ wasn't calculated. Intensities are areas, averaged over directions and for a mole of the formula as it's written. A relative one has the largest as 100, and is null where symmetry forbids the line. Brackets give the direction of the field that is absorbed. Only the main shares of the kinetic energy are given.", "The values leave out spin–orbit coupling.", "The remaining notes are on the crystal's structure and ground state.", "Without spin–orbit coupling, a narrow gap in r²SCAN+rVV10 of a compound of Sb, Te, Hg or Tl can be too wide as well as too narrow.", "With spin–orbit coupling a gap in r²SCAN+rVV10 is usually too narrow, so it needn't be nearer the real one than the gap without."], "structure": {"cell": {"a": 6.284, "c": 12.457}, "sites": [["Hg", "2a", 0, 0, 0], ["In", "2b", 0, 0, 0.5], ["In", "2c", 0, 0.5, 0.25], ["Te", "8g", 0.2221, 0.2732, 0.6383]], "relaxed_in": "r²SCAN+rVV10", "starting_structure": "a measured one from the Crystallography Open Database"}, "values": {"infrared_active_lines": 10, "strongest_line_cm-1": 160, "its_intensity_km_per_mol": 320, "total_intensity_km_per_mol": 953, "highest_polar_longitudinal_frequency_cm-1": 184, "lines": [{"frequency_cm-1": 37, "symmetry": "E (⊥ c)", "relative_intensity": 5, "raman_active": true, "kinetic_energy": "Hg 45%, Te 40%, In 15%"}, {"frequency_cm-1": 44, "symmetry": "B (∥ c)", "relative_intensity": 0, "raman_active": true, "kinetic_energy": "Hg 48%, Te 28%, In 24%"}, {"frequency_cm-1": 57, "symmetry": "E (⊥ c)", "relative_intensity": 0, "raman_active": true, "kinetic_energy": "Te 51%, In 43%"}, {"frequency_cm-1": 75, "symmetry": "B (∥ c)", "relative_intensity": 6, "raman_active": true, "kinetic_energy": "Te 58%, In 42%"}, {"frequency_cm-1": 99, "symmetry": "A", "relative_intensity": null, "raman_active": true, "kinetic_energy": "Te 100%"}, {"frequency_cm-1": 114, "symmetry": "E (⊥ c)", "relative_intensity": 55, "raman_active": true, "kinetic_energy": "Te 70%, Hg 27%", "motion": "stretches Hg–Te"}, {"frequency_cm-1": 123, "symmetry": "A", "relative_intensity": null, "raman_active": true, "kinetic_energy": "Te 100%"}, {"frequency_cm-1": 127, "symmetry": "B (∥ c)", "relative_intensity": 39, "raman_active": true, "kinetic_energy": "Te 60%, Hg 30%", "motion": "stretches Hg–Te"}, {"frequency_cm-1": 133, "symmetry": "A", "relative_intensity": null, "raman_active": true, "kinetic_energy": "Te 100%", "motion": "stretches In–Te"}, {"frequency_cm-1": 146, "symmetry": "B (∥ c)", "relative_intensity": 35, "raman_active": true, "kinetic_energy": "Te 53%, In 46%", "motion": "stretches In–Te"}, {"frequency_cm-1": 160, "symmetry": "E (⊥ c)", "relative_intensity": 100, "raman_active": true, "kinetic_energy": "In 56%, Te 44%", "motion": "stretches In–Te"}, {"frequency_cm-1": 168, "symmetry": "E (⊥ c)", "relative_intensity": 37, "raman_active": true, "kinetic_energy": "In 58%, Te 42%", "motion": "stretches In–Te"}, {"frequency_cm-1": 178, "symmetry": "B (∥ c)", "relative_intensity": 20, "raman_active": true, "kinetic_energy": "In 54%, Te 46%", "motion": "stretches In–Te"}]}, "ground_state": {"method": "r²SCAN+rVV10", "program": "dft", "energy_above_hull_meV_per_atom": 0, "magnetic_order": "none"}, "notes_on_the_results": {"notes": ["The Born charges, as means over directions and each element's atoms, are 2.71 for Hg, 2.79 for In and −2.07 for Te. A line's dipole needn't follow from the mean Born charges, since their principal values run from −2.63 to −1.09 for Te."]}, "run_times": {"this_property": ["r²SCAN+rVV10 finite-difference Γ-point phonons with their ground state (7 atoms, 5×5×5 k-mesh): 4.4 min on 4 vCPUs (Intel Xeon 6975P-C).", "r²SCAN DFPT permittivity and Born charges with their ground state (7 atoms, 5×5×5 k-mesh, 9×9×9 k-mesh for the density and further k-points of its own for the field's response): 79 s on 16 vCPUs (AMD EPYC).", "Together these used 39 vCPU-minutes."]}}